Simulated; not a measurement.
{"formula": "CaWB4", "space_group": "P6/mmm", "property": "optical response and colour of a metal", "method": {"name": "r²SCAN", "program": "dft", "known_error": "In our tests on 21 metals, its reflectance near 633 nm missed the measured one by 4 percentage points in the median, but by 19 to 28 in copper, TiN and AuAl₂, and in an earlier test by 38 in VN."}, "notes": ["The spectrum is that of independent particles, without local fields or spin–orbit coupling. The free electrons' damping isn't calculated, but taken as 0.1 eV. The transitions between bands are smeared by 0.1 eV, and their lifetimes, which would smooth peaks and dips, are left out.", "A reflectance is a flat surface's at normal incidence, and the colour is that of its mirror reflection in daylight. They and ε are means over polarisations. The film is free-standing and has that mean ε, and the sunlight is AM1.5G. The sphere is far smaller than the wavelength, and a value for a range is a mean over photon energy. The dip is the lowest clear local minimum from 390 to 750 nm, and its place is only rough.", "The lowest plasmon is taken as the first energy at which ε₁ rises through zero with an ε₂ under 2, or under 5 if that zero is sharp. The strongest peak of energy loss can lie far higher. Over 8 eV ε₁ often grazes zero, so the plasmon can be many eV wide, and another zero could have counted. Its energy hasn't been tested against measurement."], "structure": {"cell": {"a": 3.058, "c": 7.393}, "sites": [["Ca", "1a", 0, 0, 0], ["W", "1b", 0, 0, 0.5], ["B", "4h", "1/3", "2/3", 0.2776]], "relaxed_in": "r²SCAN", "starting_structure": "a calculated one from the Open Quantum Materials Database"}, "values": {"unscreened_plasma_energy_of_free_electrons_eV": 4.84, "least_unscreened_plasma_energy_over_polarisations_eV": 2.72, "polarisation_of_plasmon_and_onset": "across c", "lowest_plasmon_eV": 20.28, "interband_onset_eV": null, "reflectance_percent": {"450 nm": 42, "550 nm": 42, "633 nm": 48, "650 nm": 49}, "permittivity_at_633_nm": {"ε1": -0.97, "ε2": 13}, "dip_in_reflectance": {"wavelength_nm": 520, "reflectance_percent": 39}, "interband_ε2": {"0.5 eV": 40, "0.75 eV": 37, "1 eV": 31, "1.25 eV": 25, "1.5 eV": 20, "2 eV": 13, "3 eV": 12, "5 eV": 9.0}, "plasmonic_quality_−ε1/ε2_at_633_nm": 0.07, "colour_CIELAB": {"L*": 71, "a*": 6, "b*": 1, "C*": 6}, "sunlight_absorbed_by_an_opaque_piece_percent": 45, "daylight_through_a_10_nm_film_percent": 36, "width_of_hyperbolic_range_eV": 0.0, "absorption_of_a_small_sphere_in_water_um2_per_um3": {"400 to 700 nm": 16, "700 to 1350 nm": 6.1}, "mean_interband_ε2_from_800_to_2500_nm": 31}, "ground_state": {"method": "r²SCAN", "program": "dft", "energy_above_hull_meV_per_atom": 83, "magnetic_order": "none"}, "notes_on_the_results": {"notes": ["The free electrons' plasma energy is 4.84 eV (5.6 across c and 2.7 along c). The plasmon is given for light polarised across c, where the crystal conducts best. That polarisation's ε₁ first rises through zero at 2.26 eV, but with an ε₂ of 12 that is too damped to count as a plasmon. The lowest zero that is sharp, or has little loss, is the plasmon at 20.28 eV.", "Up to 8 eV, the mean ε₂ of the transitions between bands has local peaks of 41 at 0.6 eV and 15 at 3.6 eV. For light polarised across c, the ε₂ of the transitions between bands is already over 1 at 0.3 eV, the lowest energy that is looked at, so no onset is given. A clear window, in which it stays under 1 just above the plasmon, is looked for only where the plasmon lies under 5 eV.", "At 633 nm, by axis, ε is −2.6 + 15i across c and 2.3 + 9.5i along c. Depending on the polarisation, it reflects 53% across c and 37% along c, a contrast of 16 points.", "Between 0.5 and 5 eV, a small sphere of it in water absorbs with its most prominent peak at 2.24 eV, where its cross-section for each volume is 17 μm² per μm³ and ε is −0.41 + 12i for the polarisation that absorbs most. By 5 eV that cross-section has risen further, to 53. The sphere's plasmon needs ε₁ near −3.5 and a small ε₂.", "From 0.37 eV to 1.54 eV, ε₁ is negative for one polarisation and positive for another, and that is the widest of several such stretches. But to count as hyperbolic it has to be larger in size than ε₂ in both, and no such range is 0.05 eV wide. Within that stretch it comes nearest at 0.51 eV, where ε is −77 + 60i across c and 11 + 52i along c."]}, "run_times": {"this_property": ["r²SCAN single point with independent-particle optics (6 atoms, 1,176 k-points, 50 bands, k·p interpolation between the k-points): 50 s on 4 vCPUs (Intel Xeon)."]}}